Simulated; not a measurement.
{"defect": "a vacancy of O", "passivant": "H", "place": "2.6 Å into the amorphous SiO₂ from interface 1, the Si face, (0001), of 4H-SiC under SiO₂", "stack": "SiO₂ on the polar faces of 4H-SiC", "series": ["the passivants of one O vacancy (at O278, a vacancy of O) in a stack of SiO₂ on the polar faces of 4H-SiC, by the passivant", "H at the O vacancy of amorphous SiO₂ in a stack of SiO₂ on the polar faces of 4H-SiC, by its depth at interface 1, the Si face, (0001), of 4H-SiC under SiO₂"], "model": "The clean cell has 282 atoms and is 11.1 × 11.1 Å in the plane. It repeats 15 Å of 4H-SiC and 11 Å of amorphous SiO₂, with no vacuum. In the plane the 4H-SiC has r²SCAN's lattice constant (a = 3.078 Å). The film is one small, fully bonded network of about 2.2 g/cm³, which stands in for the glass. Interface 1 has 11 Si–O bonds to the film, with one C adatom on three Si. Interface 2 has eight C–Si and three C–O bonds to the film. The cell is one of 48 networks that were annealed by switching bonds under a model of springs, with eight H atoms on chosen sorts of site. The learned potential PET-MAD relaxed the lowest, and r²SCAN chose among eight for a low energy, a clean gap, a small field in the channel and a usual density. The cell was aged until 47 anneals and pushes with PET-MAD proposed nothing that r²SCAN put 0.01 eV lower. r²SCAN then relaxed its atoms and its period. A real interface has many local structures, and this is only one.", "method": "Plane-wave PAW DFT in our DFT code, with waves that fade out about a cutoff of 510 eV and end at 561, the one k-point (¼, ¼, ¼) and 0.01 eV of Gaussian smearing. The meta-GGA r²SCAN and the screened hybrid HSE06 each relaxed all the atoms, at a fixed lattice. The learned potential PET-MAD, which knows no charge, relaxed 48 starts of the bare defect and 48 with the passivant, and proposed their forms. Rough neutral single points, and then the relaxed states' orbitals, suggested which charges could be stable with the Fermi level between about -1.6 and 4.7 eV on HSE06's scale below. No charge past ±4 was tried, nor past ±2 in a cell that differs from the clean one only by an O atom or an added H. r²SCAN relaxed the likeliest forms, and any that were built by rule, with the charge +2, +1 or 0 when bare and +3, +2, +1, 0 or −1 with the passivant. In each charge that the bare defect or the passivated one held, it also relaxed any new form among the lowest two that another learned potential found from those forms and 32 or more distortions. For the bare and the passivated defect that search had two rounds, whose starts and forms are counted together, repeats included. The second had more and other distortions, and handed up to twice as many forms to r²SCAN. HSE06 relaxed the lowest of them, and further starts. Each charge's lowest state was then solved again with a free spin and a search for lower electronic states. A charge counts only if it stays at the defect, and its periodic images are removed by this study's own solution of Komsa and Pasquarello's model for layered dielectrics. The single points are only of the charges that HSE06 holds. So small a cell can't show a shallow level. A layer's band edges are calculated apart, in the same functional on a k-mesh, and lined up by the potential at its inner atoms. They are the bulk material's, and lack a thin layer's confinement, though a monolayer's are those of the lone sheet. A crystal's have r²SCAN's shift from spin–orbit coupling, which nothing else has, and a glass's lie in the tails of its bands. No energy has vibrations or temperature.", "known_errors": "Against 10 measured activation energies of H₂'s reaction with dangling bonds and of the H's loss, with zero-point terms, HSE06 was 0.35 eV off on average (16% of their size). That missed our marks, but beat predicting no change between like cases. The others' mean misses were: HISS 0.36 eV (17%), r²SCAN 0.39 eV (18%). At the Si and Ge of a channel, its barriers counted from H₂ in the gas were on average 0.33 eV too low (21%), and its energies to free an H atom 0.48 eV too high (18%). Some of the measured barriers count from H₂ dissolved in the oxide, which could move that first error by 0.1 eV (6%) either way. Those are all in Si, SiGe, SiC or SiO₂, and no other material's, passivant's or step's energy was checked. r²SCAN's anharmonic X–H stretches were on average 2.6% from 12 measured ones, some of them on free surfaces. That failed our check, as it did no better between like cases than predicting no change. Against 10 measured levels of dangling bonds at Si and SiC under SiO₂, HSE06 was 0.58 eV off on average (28% of the gap). That failed our check, as it did no better between like cases than predicting no change. On Si its +1/0 levels were on average 0.31 eV too low (28%), and its 0/−1 levels 0.13 eV too high (12%). On SiC those of a C adatom over a second-layer C, which may not be the measured centre, were 2.01 eV too high (62%). On the hollow site, which was tried afterwards, its +1/0 level was 0.43 eV too low (13%), and its 0/−1 level 0.92 eV too high (28%). Against 46 measured levels of main-group defects in bulk crystals, placed in the middle of such stacks' channels, HSE06 gave a value for 43, and was 0.13 eV off on average (7% of the gap). That missed our marks, but beat predicting no change between like cases. Against 24 measured levels of transition metals placed likewise, HSE06 was 0.18 eV off on average (13% of the gap). That passed our check. Against 9 measured levels in insulators, which are less surely assigned, HSE06 gave a value for 7, and was 0.54 eV off on average (8% of the insulator's calculated gap), mostly too low. That missed our marks, but beat predicting no change between like cases. Against 36 measured valence offsets at insulators, HSE06 was 0.73 eV off on average (36% of their size), mostly too low. That missed our marks, but beat predicting no change between like cases. HSE06's isotropic hyperfine couplings were a median of 22% from 9 measured ones. That missed our marks, but beat predicting no change between like cases. This stack's HSE06 barrier for holes from 4H-SiC into amorphous SiO₂, at its (0001) face, is 0.64 eV (23%) under the median of 4 laboratories' measurements, which span 1.1 eV. This stack's HSE06 barrier for electrons from the valence edge of 4H-SiC into amorphous SiO₂, at its (0001) face, is 0.72 eV (12%) under one laboratory's measurement. A 4×4 k-mesh moved r²SCAN's formation energies of seven defects by up to 0.03 eV (about 1%) in a stack on Si that is 12 Å wide, and a Si vacancy's by 0.18 eV (about 5%) in one of 11 Å. The search for forms had one round unless the method says two, and it can miss a lower one, above all in a glass. After one round, a harder search put some charge over 0.1 eV lower in r²SCAN in 18 of 70 random defects, by 0.55 eV on average (19% of those formation energies) and up to 1.3. After two, a third round did so in 8 of 50 others, by 0.47 eV on average (23% of those formation energies) and up to 1.0. A state with fewer than two unpaired electrons had our DFT code's light search for lower electronic states, and its standard one lowered none of 180 such states. In 139 defects, VASP's r²SCAN levels on the same structures differed by 0.02 eV on average (0.8% of the first layer's HSE06 gap). In 73 cases drawn at random, a wider search from another seed found a passivated form over 0.1 eV lower in r²SCAN for 21, by up to 3.44 eV (74% of its binding energy). In 69 cases, VASP's r²SCAN binding energy on the same structures differed by 0.03 eV on average (0.5%).", "notes": ["In HSE06's charge +1 the passivant has left the defect's own atoms, and bonds to Si175.", "In HSE06's charge 0 the passivant has left the defect's own atoms, and bonds to Si175.", "In HSE06's charge −1 the passivant has left the defect's own atoms, and bonds to Si175.", "The lone interstitial: In HSE06's charge +1 it brings the new bond O270–H283. In HSE06's charge −1 it brings the new bond Si202–H283.", "Bare: The defect may have further levels in its own layer's wider gap, since a charge whose orbital lies in the bands of 4H-SiC can't be kept on it here.", "With the passivant: The defect may have further levels in its own layer's wider gap, since a charge whose orbital lies in the bands of 4H-SiC can't be kept on it here."], "conventions": "Edges, levels and orbitals count from each functional's own valence edge of 4H-SiC, where that layer comes nearest to the bare defect, though a lone interstitial inside that layer counts from the edge at its own place. A built-in field makes that edge vary with depth, which moves any energy that changes the charge. A binding energy is what it takes to remove the passivant, and a reaction energy is negative where passivation gives energy off. An energy at an edge or at mid-gap has the Fermi level there in 4H-SiC, and each defect in its lowest held charge. Atoms keep their numbers in the clean stack, added ones follow those, and z runs across the layers. Each near atom is at its periodic image nearest the defect, so a bond may cross the cell's edge. An IAO charge is an atom's charge in our DFT code's intrinsic atomic orbitals.", "band_edges_eV": {"HSE06": {"4H-SiC": {"valence": 0.0, "conduction": 3.13}, "amorphous SiO₂": {"valence": -2.28, "conduction": 5.19}}, "HISS": {"4H-SiC": {"valence": 0.0, "conduction": 3.67}, "amorphous SiO₂": {"valence": -2.64, "conduction": 5.9}}, "TASK": {"4H-SiC": {"valence": 0.0, "conduction": 2.96}, "amorphous SiO₂": {"valence": -2.11, "conduction": 6.38}}, "r²SCAN": {"4H-SiC": {"valence": 0.0, "conduction": 2.6}, "amorphous SiO₂": {"valence": -1.86, "conduction": 4.5}}, "G₀W₀ from HSE06, in the bulk crystal, on HSE06's scale, with no like correction to the defect's levels": {"known_error": "G₀W₀'s edges aren't shown to be better than the hybrids'. It has no vertex terms or vibrations, its gap of Si is 1.41 eV, or 26% over the 1.12 measured at room temperature, and a start from r²SCAN made seven crystals' gaps 6 to 15% narrower.", "4H-SiC": {"valence": -0.68, "conduction": 3.01}}}, "binding_energy_eV": {"against a free H atom": {"with both in charge 0": {"HSE06": 2.23, "HISS": 2.44, "r²SCAN": 2.47}, "at mid-gap": {"HSE06": 2.23, "HISS": 2.44, "r²SCAN": 2.47}, "at the conduction edge": {"HSE06": 2.85, "HISS": 3.09, "r²SCAN": 2.95}}, "against interstitial H, as found at one place 4.1 Å into the amorphous SiO₂": {"at mid-gap, where HSE06 gives that the charge +1": {"HSE06": 1.03, "r²SCAN": 1.41}, "at the conduction edge, where HSE06 gives that the charge −1": {"HSE06": 1.71, "r²SCAN": 1.77}}}, "reaction_energy_at_mid-gap_eV": {"exchanging atoms with H₂ molecules": {"HSE06": 0.03, "HISS": -0.18, "r²SCAN": -0.14}}, "effect on the gap of 4H-SiC": {"bare, it is neutral across the gap, apart from carriers that the stack's own atoms trap beside it; with the passivant, it has a deep level in the gap": ["HSE06", "HISS", "TASK", "r²SCAN"]}, "lowest_held_charges_as_the_Fermi_level_rises_through_that_gap": {"bare": {"HSE06": ["+2 (with carriers in a trap beside the site)", "0"], "HISS": ["+2 (with carriers in a trap beside the site)", "0"], "TASK": ["+2 (with carriers in a trap beside the site)", "0"], "r²SCAN": ["+2 (with carriers in a trap beside the site)", "0"]}, "passivated": {"HSE06": ["+1", "0", "−1"], "HISS": ["+1", "0", "−1"], "TASK": ["+1", "0", "−1"], "r²SCAN": ["+1", "0", "−1"]}}, "charge_transition_levels_eV": {"bare": {"+2/+1, which are never the lowest together in HSE06, with carriers in a trap beside the site": {"HSE06": 1.13, "HISS": 1.38, "TASK": 0.7, "r²SCAN": 0.61}, "+1/0, which are never the lowest together in HSE06, with carriers in a trap beside the site": {"HSE06": 0.14, "HISS": 0.56, "TASK": -0.26, "r²SCAN": -0.12}}, "passivated": {"+1/0": {"HSE06": 1.42, "HISS": 1.7, "TASK": 0.9, "r²SCAN": 0.88}, "0/−1": {"HSE06": 2.51, "HISS": 3.02, "TASK": 2.16, "r²SCAN": 2.12}}}, "agreement_of_the_functionals": {"spread_of_the_binding_energy_at_mid-gap": "0.24 eV, or 11% of HSE06's binding energy", "all_give_the_reaction_with_the_elements_one_sign": false}, "bare_at_mid-gap_in_HSE06": [{"charge": "0", "net_spin_moment_mu_B": 0, "atoms": [{"atom": "Si215", "bonds_angstrom": {"O253": 1.626, "O232": 1.641, "O250": 1.643, "Si200": 2.414}, "bond_angles_degrees": [103.7, 103.8, 108.0, 108.8, 110.3, 121.7], "iao_charge": 1.38, "iao_charge_in_the_clean_stack": 1.83}, {"atom": "Si200", "bonds_angstrom": {"O190": 1.608, "O227": 1.628, "O244": 1.654, "Si215": 2.414}, "bond_angles_degrees": [95.2, 106.1, 108.1, 109.0, 111.8, 124.6], "iao_charge": 1.38, "iao_charge_in_the_clean_stack": 1.82}], "distances_across_the_defect_angstrom": {"Si215–Si200": 2.41}, "new_bonds_angstrom": {"Si200–Si215": 2.41}, "largest_move_of_a_host_atom_angstrom": {"within 5 Å": 0.4, "beyond": 0.2}, "included_correction_for_periodic_images_eV": 0.0}], "passivated_in_HSE06": [{"charge": "+1", "net_spin_moment_mu_B": 0, "atoms": [{"atom": "H283", "bonds_angstrom": {"Si175": 1.479}, "iao_charge": -0.14}, {"atom": "Si215", "bonds_angstrom": {"O253": 1.636, "O232": 1.639, "O250": 1.642, "Si200": 2.417}, "bond_angles_degrees": [103.3, 103.7, 106.9, 108.7, 111.0, 122.8], "iao_charge": 1.37, "iao_charge_in_the_clean_stack": 1.83}, {"atom": "Si200", "bonds_angstrom": {"O190": 1.611, "O227": 1.625, "O244": 1.658, "Si215": 2.417}, "bond_angles_degrees": [95.6, 105.9, 108.1, 109.8, 111.4, 124.0], "iao_charge": 1.38, "iao_charge_in_the_clean_stack": 1.82}, {"atom": "Si175", "bonds_angstrom": {"H283": 1.479, "C159": 1.851, "C157": 1.852, "C160": 1.885}, "bond_angles_degrees": [106.5, 107.5, 108.3, 108.6, 109.1, 116.7], "iao_charge": 0.97, "iao_charge_in_the_clean_stack": 0.99}, {"atom": "C181", "bonds_angstrom": {"H182": 1.083, "C160": 1.723, "Si176": 1.839, "Si178": 1.844}, "bond_angles_degrees": [64.7, 65.3, 108.4, 111.0, 121.6, 122.2], "iao_charge": -0.63, "iao_charge_in_the_clean_stack": -0.78}], "distances_across_the_defect_angstrom": {"Si215–Si200": 2.42}, "new_bonds_angstrom": {"C160–C181": 1.72, "Si175–H283": 1.48, "Si200–Si215": 2.42}, "broken_bonds_angstrom": {"Si175–C181": 2.73}, "largest_move_of_a_host_atom_angstrom": {"within 5 Å": 0.7, "beyond": 0.23}, "localised_orbitals": [{"eV": -1.48, "spin": "both", "filling": 1.0, "share_on_the_near_atoms": 0.44, "largest_shares": {"Si215": 0.1, "Si200": 0.1, "O190": 0.07, "O232": 0.05}}], "included_correction_for_periodic_images_eV": 0.06}, {"charge": "0", "net_spin_moment_mu_B": 1, "atoms": [{"atom": "H283", "bonds_angstrom": {"Si175": 1.486}, "iao_charge": -0.13}, {"atom": "Si215", "bonds_angstrom": {"O253": 1.628, "O232": 1.642, "O250": 1.645, "Si200": 2.416}, "bond_angles_degrees": [103.4, 103.6, 107.8, 108.3, 110.2, 123.0], "iao_charge": 1.38, "iao_charge_in_the_clean_stack": 1.83}, {"atom": "Si200", "bonds_angstrom": {"O190": 1.609, "O227": 1.631, "O244": 1.655, "Si215": 2.416}, "bond_angles_degrees": [95.4, 105.5, 108.3, 108.8, 112.0, 124.6], "iao_charge": 1.38, "iao_charge_in_the_clean_stack": 1.82}, {"atom": "C181", "bonds_angstrom": {"H182": 1.081, "Si178": 1.923, "Si176": 1.928}, "bond_angles_degrees": [87.2, 136.1, 136.2], "iao_charge": -0.65, "iao_charge_in_the_clean_stack": -0.78}, {"atom": "Si175", "bonds_angstrom": {"H283": 1.486, "C160": 1.858, "C159": 1.879, "C157": 1.879}, "bond_angles_degrees": [107.8, 108.3, 108.8, 109.5, 110.1, 112.3], "iao_charge": 0.93, "iao_charge_in_the_clean_stack": 0.99}], "distances_across_the_defect_angstrom": {"Si215–Si200": 2.42}, "new_bonds_angstrom": {"Si175–H283": 1.49, "Si200–Si215": 2.42}, "broken_bonds_angstrom": {"Si175–C181": 3.11}, "largest_move_of_a_host_atom_angstrom": {"within 5 Å": 1.11, "beyond": 0.2}, "hirshfeld_spins": {"C181": 0.65}, "hyperfine_couplings_MHz": [{"atom": "C181", "isotope": "C-13", "isotropic": 92.9, "principal_values": [19.3, 22.8, 236.5]}, {"atom": "H182", "isotope": "H-1", "isotropic": -47.8, "principal_values": [-82.3, -49.3, -11.6]}, {"atom": "Si178", "isotope": "Si-29", "isotropic": 40.6, "principal_values": [36.7, 39.5, 45.6]}, {"atom": "Si176", "isotope": "Si-29", "isotropic": 40.2, "principal_values": [35.8, 39.3, 45.4]}], "localised_orbitals": [{"eV": 0.01, "spin": "up", "filling": 1.0, "share_on_the_near_atoms": 0.74, "largest_shares": {"C181": 0.52}}, {"eV": 3.04, "spin": "down", "filling": 0.0, "share_on_the_near_atoms": 0.72, "largest_shares": {"C181": 0.41, "Si176": 0.07, "Si178": 0.07}}], "included_correction_for_periodic_images_eV": 0.0, "near_atoms_angstrom": {"H283": [0.46, 0.5, -0.99], "Si200": [0.38, -0.29, 1.94], "Si215": [-1.48, -1.43, 0.9], "H191": [2.21, -0.62, 0.61], "O253": [-1.6, -1.66, -0.7], "O190": [1.79, -0.87, 1.44], "O244": [0.51, 1.35, 2.07], "Si175": [0.42, 0.37, -2.47], "O230": [-2.3, 1.37, -0.73], "C157": [-1.31, -0.14, -3.0], "O232": [-2.87, -0.72, 1.41], "H182": [1.08, 3.22, 0.02], "C181": [1.06, 3.06, -1.05], "O227": [0.15, -0.93, 3.42], "C159": [1.71, -0.9, -2.97], "O250": [-1.38, -2.96, 1.51], "C160": [0.83, 1.99, -3.27], "Si176": [-0.23, 3.28, -2.46], "Si178": [2.34, 2.63, -2.41]}}, {"charge": "−1", "net_spin_moment_mu_B": 0, "atoms": [{"atom": "H283", "bonds_angstrom": {"Si175": 1.476}, "iao_charge": -0.13}, {"atom": "Si215", "bonds_angstrom": {"O253": 1.622, "O232": 1.644, "O250": 1.647, "Si200": 2.417}, "bond_angles_degrees": [103.3, 103.6, 107.8, 108.0, 109.6, 124.0], "iao_charge": 1.38, "iao_charge_in_the_clean_stack": 1.83}, {"atom": "Si200", "bonds_angstrom": {"O190": 1.607, "O227": 1.64, "O244": 1.65, "Si215": 2.417}, "bond_angles_degrees": [95.0, 105.0, 108.0, 108.6, 112.9, 124.7], "iao_charge": 1.38, "iao_charge_in_the_clean_stack": 1.82}, {"atom": "Si175", "bonds_angstrom": {"H283": 1.476, "C160": 1.847, "C159": 1.891, "C157": 1.893}, "bond_angles_degrees": [105.9, 107.0, 107.7, 108.0, 111.6, 116.8], "iao_charge": 0.94, "iao_charge_in_the_clean_stack": 0.99}, {"atom": "C181", "bonds_angstrom": {"H182": 1.076, "Si178": 1.833, "Si176": 1.838}, "bond_angles_degrees": [87.9, 131.0, 131.7], "iao_charge": -1.0, "iao_charge_in_the_clean_stack": -0.78}], "distances_across_the_defect_angstrom": {"Si215–Si200": 2.42}, "new_bonds_angstrom": {"Si175–H283": 1.48, "Si200–Si215": 2.42}, "broken_bonds_angstrom": {"Si175–C181": 3.12}, "largest_move_of_a_host_atom_angstrom": {"within 5 Å": 1.47, "beyond": 0.18}, "localised_orbitals": [{"eV": 2.08, "spin": "both", "filling": 1.0, "share_on_the_near_atoms": 0.71, "largest_shares": {"C181": 0.51}}], "included_correction_for_periodic_images_eV": 0.1}], "hydrogen's_vibrations_in_r²SCAN": {"charge": "0", "stretches_with_only_that_bond's_atoms_moving_per_cm": [{"bond": "Si175–H283", "length_angstrom": 1.488, "with_H": {"harmonic": 2179, "anharmonic_fundamental": 2109}, "with_D": {"harmonic": 1568, "anharmonic_fundamental": 1531}}], "harmonic_modes_of_its_H_with_all_other_atoms_held_per_cm": [771, 791, 2146], "their_zero_point_energy_eV": {"H": 0.23, "D": 0.163}}, "higher_forms_with_the_passivant": {"charge +1": {"r²SCAN": [{"eV_higher": 0.09, "net_spin_moment_mu_B": 0, "new_bonds_angstrom": {"C160–C181": 1.76, "Si175–H283": 1.48, "Si200–Si215": 2.41}, "broken_bonds_angstrom": {"Si175–C181": 2.75}}, {"eV_higher": 0.23, "net_spin_moment_mu_B": 0, "new_bonds_angstrom": {"Si200–H283": 1.64, "Si215–H283": 1.64}}, {"eV_higher": 0.34, "net_spin_moment_mu_B": 0, "new_bonds_angstrom": {"Si200–H283": 1.63, "Si215–H283": 1.63}}, {"eV_higher": 0.52, "net_spin_moment_mu_B": 0, "new_bonds_angstrom": {"Si200–O269": 1.87, "Si215–H283": 1.46}}, {"eV_higher": 0.56, "net_spin_moment_mu_B": 0, "new_bonds_angstrom": {"Si200–Si215": 2.44, "O232–H283": 1.01}}, {"eV_higher": 0.88, "net_spin_moment_mu_B": 0, "new_bonds_angstrom": {"Si200–Si215": 2.43, "O227–H283": 1.01}}, {"eV_higher": 1.0, "net_spin_moment_mu_B": 0, "new_bonds_angstrom": {"Si200–Si215": 2.41, "O244–H283": 1.0}}, {"eV_higher": 1.16, "net_spin_moment_mu_B": 0, "new_bonds_angstrom": {"Si200–Si215": 2.39, "O253–H283": 1.02}}]}, "charge 0": {"r²SCAN": [{"eV_higher": 1.2, "net_spin_moment_mu_B": 1, "new_bonds_angstrom": {"Si200–H283": 1.46}}, {"eV_higher": 1.4, "net_spin_moment_mu_B": 1, "new_bonds_angstrom": {"Si200–H283": 1.47}}, {"eV_higher": 1.52, "net_spin_moment_mu_B": 1, "new_bonds_angstrom": {"Si215–H283": 1.48}}, {"eV_higher": 1.64, "net_spin_moment_mu_B": 1, "new_bonds_angstrom": {"Si215–H283": 1.44}}]}, "charge −1": {"r²SCAN": [{"eV_higher": 1.91, "net_spin_moment_mu_B": 0, "new_bonds_angstrom": {"Si200–H283": 1.46}}, {"eV_higher": 2.23, "net_spin_moment_mu_B": 0, "new_bonds_angstrom": {"Si200–Si215": 2.45, "Si215–H283": 1.53}}]}}, "charges_tried_and_not_held_with_the_passivant": {"HSE06": {"+2": "a hole lay in the stack's own filled states, wholly or in part"}, "r²SCAN": {"+3": "the charge or a change of bonds went elsewhere in the stack", "+2": "a hole lay in the stack's own filled states, wholly or in part"}}, "run_times": ["r²SCAN relaxation in our DFT code, 49 runs (281 to 283 atoms): 48 to 1,413 s each on 16 vCPUs (AMD EPYC, Intel Xeon).", "search of the defect's forms with the learned potential PET-MAD, 6 runs (281 to 283 atoms): 284 to 861 s each on 16 vCPUs (AMD EPYC, Intel Xeon).", "r²SCAN single point with a search for lower states in our DFT code, 7 runs (281 to 283 atoms): 93 to 458 s each on 16 vCPUs (AMD EPYC, Intel Xeon).", "r²SCAN rough single points on the proposed forms in our DFT code, 11 runs (281 to 283 atoms): 23 to 134 s each on 16 vCPUs (AMD EPYC, AMD EPYC 9755, Intel Xeon, Intel Xeon 6975P-C).", "relaxations with a learned potential, and not DFT, 17 runs (281 to 283 atoms): 7 to 17 s each on one shared H100.", "HSE06 relaxation in our DFT code (282 atoms): 221 s on 16 vCPUs (AMD EPYC).", "HSE06 single point with a search for lower states in our DFT code, 7 runs (281 to 283 atoms): 27 to 42 s each on one H200.", "HSE06 relaxation in our DFT code, 6 runs (281 to 283 atoms): 12 to 26 s each on one H200.", "HISS single point with a search for lower states in our DFT code, 4 runs (281 to 282 atoms): 42 to 53 s each on one H200.", "TASK single point with a search for lower states in our DFT code, 4 runs (281 to 282 atoms): 84 to 431 s each on 16 vCPUs (AMD EPYC, Intel Xeon).", "r²SCAN relaxation in our DFT code, 29 runs (282 atoms): 10 to 24 s each on one H100.", "r²SCAN single point with a search for lower states in our DFT code, 3 runs (282 atoms): 11 to 15 s each on one H100.", "HSE06 relaxation in our DFT code, 4 runs (282 atoms): 20 to 57 s each on one H100.", "HSE06 single point with a search for lower states in our DFT code, 3 runs (282 atoms): 32 to 34 s each on one H100.", "HISS single point with a search for lower states in our DFT code, 3 runs (282 atoms): 45 to 60 s each on one H100.", "TASK single point with a search for lower states in our DFT code, 3 runs (282 atoms): 11 to 16 s each on one H100.", "r²SCAN displacements of hydrogen in our DFT code (282 atoms): 972 s on 16 vCPUs (AMD EPYC 9755)."]}